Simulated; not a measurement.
{"formula": "ScAl2", "space_group": "Fd-3m", "property": "a structure, formation energy and energy above competing phases from up to four learned potentials", "method": {"name": "a look by learned potentials, starting from the crystal as relaxed in r²SCAN", "program": "UPET 0.3.1; MACE 0.3.16; ASE 3.30", "run_in": "the learned potential PET-MAD", "as_run": ["Learned potentials relaxed the crystal again, with its symmetry kept, so the structure and all values here come from their relaxations and not from DFT's. They give no moments and no gap. This is PET-MAD's structure."], "in_general": "Up to four learned potentials, and not DFT, relax the crystal, its elements and its likeliest competing phases: PET-MAD 1.6 and PET-OMATPES, which learned r²SCAN, and PET-OMat and MACE-MPA-0, which learned PBE. The first that suits it gives the values. None has dispersion or tells magnetic orders apart. For nine in ten dense, nonmagnetic crystals, volume was within 1% of r²SCAN's, and energy above competing phases within 25 meV per atom. ASE relaxes each structure, and our own scripts compare their energies. A gas is taken as a solid, with a fixed correction to r²SCAN's gas in the potentials that learned that functional."}, "notes": ["potential | learned from | space group | volume (Å³ per atom) | formation energy (eV per atom) | height above the lowest mixture (meV per atom) | height above the formula's lowest other listed structure (meV per atom)", "Fixed settings of the potentials' relaxations of a crystal and its competing phases, unless a run says otherwise: BFGS moves the atoms and the cell together, in steps of up to 0.15 Å, until the forces are under 0.003 eV/Å or ten energies in a row lie within 0.04 meV per atom. It stops after 300 steps, or fewer in a cell of over 20 atoms, and has then settled only if its energy moved by under 2 meV per atom in the last fifth of those steps."], "values": {"volume_in_a_learned_potential_at_its_own_relaxed_structure_in_Å³_per_atom": 17.81, "formation_energy_in_a_learned_potential_at_its_own_relaxed_structures_in_eV_per_atom": -0.538, "energy_above_competing_phases_in_a_learned_potential_at_its_own_relaxed_structures_in_meV_per_atom": -57}, "structure": {"origin_choice": 2, "cell": {"a": 7.556}, "sites": [["Sc", "8a", 0.125, 0.125, 0.125], ["Al", "16d", 0.5, 0.5, 0.5]], "relaxed_in": "r²SCAN", "starting_structure": "a calculated one from the Materials Project"}, "notes_on_the_results": {"notes": ["Learned potentials relaxed the crystal again, with its symmetry kept, so the structure and all values here come from their relaxations and not from DFT's. They give no moments and no gap. This is PET-MAD's structure.", "Relaxed ScAl₂: space group Fd-3m, 6 atoms in the primitive cell, 17.81 Å³ per atom, 3.07 g/cm³", "{\"group\": \"Fd-3m\", \"origin\": 2, \"cell\": {\"a\": 7.533}, \"sites\": [[\"Sc\", \"8a\", 0.125, 0.125, 0.125], [\"Al\", \"16d\", 0.5, 0.5, 0.5]]}", "Neighbours: Sc has 12 Al at 3.12 Å and 4 Sc at 3.26 Å. Al has 6 Al at 2.66 Å and 6 Sc at 3.12 Å [icosahedron].", "PET-MAD | r²SCAN | Fd-3m | 17.81 | −0.538 | −57 | −42", "PET-OMATPES | r²SCAN | Fd-3m | 18.00 | −0.525 | −48 | −26", "PET-OMat | PBE | Fd-3m | 18.20 | −0.496 | −43 | −33", "MACE-MPA-0 | PBE | Fd-3m | 18.29 | −0.489 | −38 | −28", "Each potential's energies are on its own scale. It relaxed the elements too, and the listed phases that were likeliest to compete: 9 compounds of other formulas and one other structure of this formula. In PET-MAD the energy above these competing phases is −57 meV per atom, which is the height above the mixture.", "In each potential, the lowest mixture is 67% ScAl₃ (from the Materials Project, space group Pm-3m) and 33% ScAl (from OQMD, space group Pbam), by atoms. In each potential, the formula's lowest other listed structure is ScAl₂ (structure by analogy, space group P6/mmm).", "Relaxing the crystal took 2 steps in PET-MAD, 2 steps in PET-OMATPES (from PET-MAD's result), 2 steps in PET-OMat and 3 steps in MACE-MPA-0."]}, "run_times": {"this_calculation": ["The learned potentials MACE-MPA-0, PET-MAD, PET-OMat and PET-OMATPES, relaxation in each, 15 runs: from 15 s (6 atoms) to 46 s (12 atoms) on 4 vCPUs, summing to 6.7 min."]}}